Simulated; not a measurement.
{"formula": "CsTl3Br8", "space_group": "P-3m1", "property": "relaxed structure and formation energy", "method": {"name": "r²SCAN+rVV10", "program": "our DFT code"}, "notes": ["The values with spin–orbit coupling rest on a further run, with no atom moved. All the others leave it out. In our tests on six compounds, our DFT code and VASP differed by 0.01 eV per atom on average in the coupling's effect on the formation energy.", "The hull is built from a list of measured and predicted phases of these elements, in the same method. Most of those were relaxed by a learned potential and then loosely by DFT, which in a few left the potential's cell as it was.", "Without spin–orbit coupling, which lowers free atoms of Tl, Pb, Bi and Po, the cohesive energy is too high.", "A label such as Tl1 counts that element's sites, in the structure's order.", "The formation energy is relative to bcc Cs, hcp Tl and solid Br₂.", "Our list of phases has no other structure of this formula, so none was compared.", "The gap of a halide in r²SCAN+rVV10 is typically 25 to 35% too narrow, by our tests."], "values": {"formation_energy_eV_per_atom": -0.832, "energy_above_hull_meV_per_atom": 91, "cohesive_energy_eV_per_atom": 2.47, "band_gap_eV": 1.77, "gap_is_direct": false, "least_direct_gap_eV": 1.9, "density_g_per_cm3": 3.95, "volume_Å3_per_atom": 48.47, "magnetic_order": "none", "formation_energy_with_spin_orbit_eV_per_atom": -0.81, "band_gap_with_spin_orbit_eV": 1.72, "least_direct_gap_with_spin_orbit_eV": 1.75, "dimensions_of_bonding": 3, "is_polar": false, "nearest_neighbours_Å": {"Tl–Br": 2.56, "Cs–Br": 3.65}, "neighbours": {"Cs": "6 Br at 3.65 Å", "Tl1": "6 Br at 3.23 Å", "Tl2": "4 Br (1 at 2.56 and 3 at 2.60 Å) [TlBr₄ tetrahedron]", "Br1": "1 Tl at 2.56 Å", "Br2": "2 Tl at 2.60 and 3.23 Å (154° apart) and 1 Cs at 3.65 Å"}, "lowest_mixture_of_other_formulas": [{"formula": "Cs3Tl2Br9", "space_group": "R-3c", "share_of_atoms": 0.389, "formation_energy_eV_per_atom": -1.289, "structure_is_by_analogy": true}, {"formula": "TlBr3", "space_group": "C2/m", "share_of_atoms": 0.333, "formation_energy_eV_per_atom": -0.577, "structure_is_by_analogy": true}, {"formula": "Tl2Br3", "space_group": "C2/c", "share_of_atoms": 0.278, "formation_energy_eV_per_atom": -0.826, "structure_is_from": "the Materials Project"}], "energy_above_that_mixture_meV_per_atom": 91}, "structure": {"cell": {"a": 7.957, "c": 10.608}, "sites": [["Cs", "1a", 0, 0, 0], ["Tl", "1b", 0, 0, 0.5], ["Tl", "2d", "1/3", "2/3", 0.1851], ["Br", "2d", "1/3", "2/3", 0.9433], ["Br", "6i", 0.1582, 0.8418, 0.2757]], "relaxed_in": "r²SCAN+rVV10", "before_relaxation": {"source": "a calculated one from the Alexandria database", "space_group": "P-3m1", "cell": {"a": 8.244, "c": 10.747}, "sites": [["Cs", "1a", 0, 0, 0], ["Tl", "1b", 0, 0, 0.5], ["Tl", "2d", "1/3", "2/3", 0.2014], ["Br", "2d", "1/3", "2/3", 0.9602], ["Br", "6i", 0.159, 0.841, 0.2832]]}}, "notes_on_the_results": {"notes": ["DFT reaches this structure both by itself and after a learned potential has taken the relaxation's first steps. No distortion of lower symmetry was looked for, except any that an order of spins or orbitals brings, so the crystal may be unstable against one.", "Through its 6 Br, Tl1 shares corners with 6 Tl (Tl–Br–Tl 154°). Through its 4 Br, Tl2 shares corners with 3 Tl (Tl–Br–Tl 154°). That count leaves out Cs.", "The relaxed crystal is itself among the listed phases, one from Alexandria.", "No moments survive from a start with parallel spins.", "The band gap is indirect, from K to A. The least direct gap lies at A."], "on_the_method": {"known_error": "On compounds with a large volume per atom in our tests, it missed measured formation enthalpies by 0.06 eV per atom and volumes by 1.7% on average. Its competing phases and elements may have used any of our builds. Put on one zero, their energies agreed within 0.13 meV per atom in nine of ten, but about one magnetic run in fifty ended in another state."}}, "run_times": {"relaxation_and_ground_state": ["The learned potential PET-MAD, first guess at the structure, which DFT may not use (12 atoms): 11 s on 4 vCPUs (AMD EPYC).", "Our DFT code, r²SCAN+rVV10 single point, 3 runs (12 atoms, 18 k-points): from 8 s to 19 s (spin-polarised) on 4 vCPUs (Intel Xeon), summing to 45 s.", "Our DFT code, r²SCAN+rVV10 relaxation, 3 runs (12 atoms, 18 k-points): from 14 s (4 steps) to 27 s (7 steps) on 4 vCPUs (Intel Xeon), summing to 61 s.", "Our DFT code, r²SCAN+rVV10 relaxation (12 atoms, 100 k-points, 2 steps): 7 s on 16 vCPUs (Intel Xeon).", "Our DFT code, r²SCAN+rVV10 single point with band energies (12 atoms, 18 k-points, bands at 30 k-points): 20 s on 16 vCPUs (Intel Xeon).", "Our DFT code, r²SCAN+rVV10 single point with band energies (12 atoms, 18 k-points, bands at 8 k-points): 14 s on 4 vCPUs (Intel Xeon).", "Our DFT code, r²SCAN+rVV10+SOC single point with band energies (12 atoms, 18 k-points, bands at 10 k-points): 17 s on 16 vCPUs (Intel Xeon).", "Together these used 20 vCPU-minutes."]}}